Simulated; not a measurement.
{"formula": "CdInSbTe", "space_group": "R3m", "property": "point defect", "of": {"defect": "F on Te's site"}, "method": {"name": "r²SCAN+rVV10 supercell at one k-point, searched from several starting structures in PBEsol, corrected for its size, and set against HSE06's band edges", "program": "VASP 6.6.1, with our DFT code for the band edges and the permittivity, and pydefect 0.10.1 for the correction", "known_error": "Twenty donors' levels were 0.15 eV from measured ones on average, but the seven deeper than 0.1 eV were 0.4 off and the worst 1.4; formation energies were 0.5 eV off for Schottky and Frenkel pairs, nearly all in halides, and a like calculation of neutral oxygen vacancies was 0.8 eV off."}, "notes": ["F₂ is taken as no richer than at 1000 K and 1 bar, and all else is at 0 K.", "Only the nearest neighbours are listed, so longer bonds may be left out.", "The remaining notes are on the crystal's structure and ground state.", "The ground state's two gaps alone don't show whether spin–orbit coupling has inverted the bands.", "Without spin–orbit coupling, a narrow gap in r²SCAN+rVV10 of a compound of Sb, Te, Hg or Tl can be too wide as well as too narrow.", "With spin–orbit coupling a gap in r²SCAN+rVV10 is usually too narrow, unless the bands are inverted, so it needn't be nearer the real one than the gap without."], "caution": "Some of these results are doubtful; see the notes after them.", "structure": {"cell": {"a": 4.605, "c": 22.666}, "sites": [["Cd", "3a", 0, 0, 0], ["In", "3a", 0, 0, 0.4961], ["Sb", "3a", 0, 0, 0.123], ["Te", "3a", 0, 0, 0.6217]], "relaxed_in": "r²SCAN+rVV10", "starting_structure": "a calculated one, made by putting other elements into a structure from the Materials Project or the Crystallography Open Database and relaxing it with the learned potential PET-OMat"}, "values": {"host_band_gap_eV": 0.81, "stable_charges": [1, -1], "transition_levels": [{"charges": "+1/-1", "above_valence_band_eV": 0.63, "below_conduction_band_eV": 0.18}], "formation_energy_with_fermi_level_at_valence_band_top_eV": {"+1": 0.83, "-1": 2.09}, "formation_energy_with_fermi_level_in_mid_gap_eV": 1.23, "growth_for_these_energies": {"favours_the_defect": "most", "chemical_potentials_from_elements_at_0_K_eV": {"F": -3.79, "Te": -1.03}, "in_equilibrium_with": ["the phases into which the crystal would decompose, in its place", "elemental Cd", "solid CdTe from the Materials Project", "solid CdF₂ from the Materials Project"]}}, "ground_state": {"method": "r²SCAN+rVV10", "program": "our DFT code", "energy_above_hull_meV_per_atom": 17, "magnetic_order": "none"}, "notes_on_the_results": {"notes": ["Charges from +1 to −3 were calculated, in a supercell of 48 atoms whose images lie 12.2 Å apart. There, at one mean-value k-point, away from Γ, VASP relaxed 19 defect structures with PBEsol, and then, with r²SCAN+rVV10, the best at each charge that the defect held. A relaxation stops, often at its first step in the second functional, once it is predicted to gain under 4 meV more in the first or 8 meV in the second, and that gain is counted. One that runs out of steps may have up to 50 meV left. The size correction (after Kumagai and Oba) uses a static permittivity of 13.3 to 13.8 by axis. Across a direct gap of only 0.54 eV that permittivity may be too large, and so the correction too small.", "Aligned by the mean electrostatic potential, HSE06's valence-band top lies 0.15 eV below r²SCAN+rVV10's, and its conduction-band bottom 0.14 eV above r²SCAN+rVV10's, whose gap is 0.52 eV with the supercell's settings. These values leave out spin–orbit coupling, which narrows the ground state's gap by 0.23 eV. Unless it is said below, a deep level stays put while those edges move, so its depth changes by that edge's shift.", "The level (+1/−1) takes more than one electron at once (negative U), and there the charge 0 lies 0.18 eV higher by a hydrogen-like estimate.", "At a charge of +1, it has 1 In at 2.16 Å and 1 Cd at 2.28 Å, where Te had 3 Cd at 2.85 Å and 1 In at 2.85 Å (of which 2 Cd are now 3.89 to 4.08 Å away), and lies 0.9 Å off the site. At a charge of −1, it has 2 Cd at 2.29 Å and 1 In at 2.54 Å, where Te had 3 Cd at 2.85 Å and 1 In at 2.85 Å (of which 1 Cd is now 3.39 Å away), and lies 1.1 Å off the site, and one In atom has moved 1.2 Å towards the defect's site.", "These energies put the crystal 17 meV per atom above its competing phases of other formulas, which is within the functional's error, so it is taken as level with them, which narrows the chemical potentials' range or fixes them.", "With the Fermi level at the valence-band top, the formation energy is 3.94 eV at a charge of −2 and 5.25 eV at −3. By these runs those charges are never stable, and in a larger cell the defect may not keep them."]}, "run_times": {"this_property": ["Our DFT code, r²SCAN single point, 2 runs (4 atoms): 4 s (64 k-points) and 8 s (256 k-points) on 4 vCPUs (Intel Xeon 6975P-C).", "Our DFT code, r²SCAN single point with band energies, 3 runs (4 atoms, 196 k-points): from 5 s (bands at 3 k-points) to 24 s (bands at 98 k-points) on 4 vCPUs, summing to 34 s.", "Our DFT code, HSE06 single point (4 atoms, 108 k-points): 27 s on 16 vCPUs (AMD EPYC).", "Our DFT code, r²SCAN DFPT Γ-point phonons, permittivity and Born charges with their ground state (4 atoms, 256 k-points, further k-points of its own for the field's response): 2.1 min on 4 vCPUs (Intel Xeon 6975P-C).", "pydefect, finite-size charge corrections, 20 runs: 2 to 3 s each on 4 vCPUs (AMD EPYC), summing to 49 s.", "Its runs, timed or not, include those on the perfect crystal, and any on an element, but not those behind its hull of competing phases."]}}